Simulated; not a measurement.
{"formula": "Ti2Mn3Si", "space_group": "P6_3/mmc", "property": "magnetic ordering temperature, exchange couplings and magnons", "method": {"name": "r²SCAN linear response, with a classical Monte Carlo", "program": "The DFT code and UppASD 6.0.2"}, "notes": ["The spins are turned slightly, with all the electrons free to relax, and the energy is mapped on E = −Σ J e·e over pairs of unit vectors, so a positive J favours parallel spins.", "The model leaves out anisotropy, which can hold a collinear order against a small gain.", "The Curie–Weiss temperature is much rougher than an ordering temperature, and can have the wrong sign where couplings compete.", "A coupling's neighbours are the number of such pairs that an atom of its first site has, on average.", "The remaining notes are on the crystal's structure and ground state.", "r²SCAN can give a metal moments that are too large, or that the real one lacks, and can choose the wrong order."], "caution": "Some of these results are doubtful; see the notes after them.", "structure": {"cell": {"a": 4.847, "c": 7.959}, "sites": [["Ti", "4f", "1/3", "2/3", 0.062], ["Mn", "6h", 0.8288, 0.6576, 0.25], ["Si", "2a", 0, 0, 0]], "relaxed_in": "r²SCAN", "starting_structure": "a calculated one, made by putting other elements into a structure from the Materials Project or the Crystallography Open Database and relaxing it with the learned potential PET-OMat"}, "values": {"curie_temperature_K": null, "mean_field_temperature_K": null, "curie_weiss_temperature_K": -412, "model_keeps_the_order": false, "magnon_bandwidth_meV": null, "mean_spins_by_hirshfeld_partitioning_μB": {"Mn": 2.28}, "chief_couplings": [{"pair": "Mn–Mn", "distance_Å": 2.36, "neighbours": 1.33, "spins": "opposed", "J_meV": -94.9}, {"pair": "Mn–Mn", "distance_Å": 2.36, "neighbours": 0.667, "spins": "parallel", "J_meV": 20.4}, {"pair": "Mn–Mn", "distance_Å": 2.49, "neighbours": 1.33, "spins": "opposed", "J_meV": -57.0}, {"pair": "Mn–Mn", "distance_Å": 2.49, "neighbours": 0.667, "spins": "parallel", "J_meV": -22.6}, {"pair": "Mn–Mn", "distance_Å": 4.2, "neighbours": 1.33, "spins": "parallel", "J_meV": 7.3}, {"pair": "Mn–Mn", "distance_Å": 4.2, "neighbours": 2.67, "spins": "opposed", "J_meV": -0.3}, {"pair": "Mn–Mn", "distance_Å": 4.23, "neighbours": 2.67, "spins": "opposed", "J_meV": -8.6}, {"pair": "Mn–Mn", "distance_Å": 4.23, "neighbours": 1.33, "spins": "parallel", "J_meV": -4.0}, {"pair": "Mn–Mn", "distance_Å": 4.85, "neighbours": 10, "spins": "parallel", "J_meV": {"from": -23.2, "to": 21.8}}, {"pair": "Mn–Mn", "distance_Å": 4.91, "neighbours": 1.33, "spins": "parallel", "J_meV": 17.0}, {"pair": "Mn–Mn", "distance_Å": 4.91, "neighbours": 0.667, "spins": "parallel", "J_meV": 9.8}, {"pair": "Mn–Mn", "distance_Å": 5.42, "neighbours": 8, "spins": "67% opposed", "J_meV": 6.3}]}, "ground_state": {"method": "r²SCAN", "program": "dft", "energy_above_hull_meV_per_atom": null, "magnetic_order": "ferrimagnetic", "kind_of_order_is_decided_in_this_method": false}, "notes_on_the_results": {"notes": ["In this calculation it is a metal. The moment on Ti (0.60 μB) counts as induced, and not as a spin. Induced moments are by Hirshfeld's partitioning. The spins of Mn are given the atoms' own moments, by Hirshfeld's partitioning, since the DFT code's figure for the moment that turns with each is much smaller, or of the other sign. The magnons depend on that choice, and are rough.", "All of one atom's couplings add up to: Mn +239 meV. In such a sum each counts as positive where it favours this order. The model fades them out between 12 and 24 Å, and each sum is of the faded ones, though the chief couplings are given whole. Pairs that the crystal's symmetry relates have different couplings in this order, which no Heisenberg model on a rigid lattice would give. One cause may be that the order strains the cell, so that the pairs' lengths differ from those listed by up to 0.10 Å. The couplings are therefore averaged for all but the magnons, and then add up to: Mn +74.6 meV. In the model, parallel spins lie 91 meV per spin above this order, with the structure held.", "Cooled in UppASD, the model ends in a spiral or canted state, 48 meV per spin below this order. That gain is 56.5% of the cooled state's energy. In that state the Mn–Mn pairs at 2.36 Å that are parallel in this order have a mean cosine of −0.50, and the Mn–Mn pairs at 4.85 Å that are parallel in this order have a mean cosine of −0.20.", "In a classical Monte Carlo (UppASD) the cooled state orders at 338 K, against 664 K in mean field. Since that state isn't the collinear order that was calculated, neither of its temperatures is given as a value. Couplings from small turns may not hold so far from the calculated order, so they suggest only that turning some spins would lower it. In a ferrimagnet the Curie–Weiss temperature describes only the susceptibility far above the transition, and says little about the transition itself.", "The response is on a k-mesh of 600 points, with a smearing of 0.1 eV.", "A metal's distant couplings converge slowly. In our test on 142 metals of up to 16 atoms, by the force theorem, a k-mesh 1.5 times as fine, with the couplings faded out by 36 Å, changed the mean-field temperature by a median 1%. It changed those stiffnesses and magnon speeds that we would give as values by a median 3%, and one in ten by over 14%, and it reversed the order's stability against small turns in 9 of the metals.", "The remaining notes are on the crystal's structure and ground state.", "The energy above the hull isn't given, since it didn't pass our checks.", "The magnetic order is undecided, since the runs disagree on how the lowest states rank.", "In its magnetic order, a distortion strains the crystal by up to 2.1% and shifts atoms by up to 0.03 Å, which is averaged out in the structure that is given."]}, "run_times": {"this_property": ["r²SCAN single point (12 atoms, 108 k-points, spin-polarised, light settings): 16 s on 4 vCPUs (AMD EPYC).", "r²SCAN single point with exchange couplings (12 atoms, 600 k-points, spin-polarised): 16 min on 16 vCPUs (Intel Xeon).", "UppASD, classical Heisenberg Monte Carlo temperature scan with the model's ground state and spin waves (6 spins and 6,422 couplings per cell, supercells of some thousands of spins): 9.1 min on 4 vCPUs (AMD EPYC).", "Together these used 4.9 vCPU-hours."]}}